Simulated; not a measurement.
{"formula": "MnCu3", "space_group": "Pmmn", "property": "magnetic ground state among collinear orders", "method": {"name": "r²SCAN", "program": "dft", "known_error": "On metals of V to Ni other than oxides and halides in our tests, it told rightly whether a magnet has a net moment or is an antiferromagnet in 82 of 96, made strong magnets' net moments 14% too large on average, and gave moments to 13 of 22 that have no magnetic order. Its competing phases and elements may have used one too. Put on one zero, their energies agreed within 0.13 meV per atom in nine of ten, but about one magnetic run in fifty ended in another state."}, "notes": ["The moments are spins alone, and a site's is that within a sphere whose radius is about 0.4 of its atom's shortest bond.", "A label such as Cu1 counts that element's sites, in the structure's order.", "Moments that are too large can reverse the polarisation's sign, as they do in iron.", "In our tests r²SCAN made most magnetic metals' net moments too large, a few by over half. A weak moment can be several times too large, and even a large one may not be real."], "caution": "Some of these results are doubtful; see the notes after them.", "values": {"magnetic_order": "ferromagnetic", "kind_of_order_is_decided_in_this_method": true, "net_moment_μB_per_formula_unit": 4.06, "magnetisation_T": 0.97, "site_moments_μB": {"Mn": 3.85, "Cu1": 0.07, "Cu2": 0.07}, "spin_polarisation_at_fermi_level_percent": -13, "list_of_orders": [{"order": "parallel spins", "energy_meV_per_magnetic_atom": 0}, {"order": "spins opposed in 1/4 of the Mn–Mn pairs at 3.61 Å, half at 4.24 Å and none at 4.49 Å", "energy_meV_per_magnetic_atom": 28}, {"order": "spins opposed in half of the Mn–Mn pairs at 3.61 Å, all at 4.24 Å and none at 4.49 Å", "energy_meV_per_magnetic_atom": 59}, {"order": "spins opposed in half of the Mn–Mn pairs at 3.61 Å, none at 4.24 Å and all at 4.49 Å", "energy_meV_per_magnetic_atom": 62}, {"order": "spins opposed in all of the Mn–Mn pairs at 3.61 Å, none at 4.24 Å and all at 4.49 Å", "energy_meV_per_magnetic_atom": 109}]}, "structure": {"origin_choice": 2, "cell": {"a": 4.243, "b": 5.128, "c": 4.502}, "sites": [["Mn", "2a", 0.25, 0.25, 0.1546], ["Cu", "2b", 0.25, 0.75, 0.1704], ["Cu", "4e", 0.25, 0.5017, 0.6588]], "relaxed_in": "r²SCAN", "starting_structure": "a calculated one from the Alexandria database"}, "ground_state": {"method": "r²SCAN", "program": "dft", "energy_above_hull_meV_per_atom": 16}, "notes_on_the_results": {"notes": ["By their coarse meshes of k-points, the list's energies can be several meV off.", "The polarisation is averaged over about 0.1 eV, and is negative since it favours the minority spin.", "This is the lowest state found from 11 collinear starts. The list's distances and energies, per Mn, are from rougher runs with fewer k-points, on the structure relaxed from parallel spins. With the two compared states relaxed and with the full k-points, the best other state of short period lies 50 meV per Mn higher. An order that turns over less often, as with two layers up and two down, lies closer to parallel spins, at +27 meV per Mn with the full k-points, but isn't counted as the best other state. The list leaves out further states, from +67 up."]}}